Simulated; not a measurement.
{"formula": "CaAgSeF", "space_group": "P4/nmm", "property": "band gap under pressure", "method": {"name": "r²SCAN, from cells of slightly less and more volume with the shape and atoms relaxed, at 0 K", "program": "dft", "known_error": "In our tests of r²SCAN on nine mostly stiff crystals without moments, the gap's dE/d ln V was on average 1.0 eV from the measured one and its dE/dP 7 meV per GPa, though a soft crystal's error per GPa can be many times that."}, "notes": ["The remaining notes are on the crystal's structure and ground state.", "r²SCAN puts Cu's and Ag's filled d levels too high, so such a compound's gap is typically 0.6 to 1.1 eV too narrow, and can close."], "values": {"gap_slope_with_pressure_meV_per_GPa": 43.2, "gap_slope_with_log_volume_eV": -2.85, "least_direct_gap_slope_with_log_volume_eV": -2.85, "hydrostatic_bulk_modulus_GPa": 65.8}, "structure": {"origin_choice": 2, "cell": {"a": 3.991, "c": 9.229}, "sites": [["Ag", "2a", 0.75, 0.25, 0], ["Ca", "2c", 0.25, 0.25, 0.3624], ["Se", "2c", 0.25, 0.25, 0.7899], ["F", "2b", 0.75, 0.25, 0.5]], "relaxed_in": "r²SCAN", "starting_structure": "a calculated one, made by putting other elements into a structure from the Materials Project or the Crystallography Open Database and relaxing it with the learned potential PET-OMat"}, "ground_state": {"method": "r²SCAN", "program": "dft", "energy_above_hull_meV_per_atom": 21, "band_gap_eV": 1.57, "magnetic_order": "none"}, "notes_on_the_results": {"notes": ["With 2% less and more volume (steps of 0.02 in ln V), and the shape and atoms relaxed, the pressure changes by +1.38 and −1.26 GPa, which is a bulk modulus of 65.8 GPa. Each 1% of volume changes a by 0.27% and c by 0.46%.", "The r²SCAN gap changes by +57 meV when squeezed and by −57 meV when stretched, so dE/d ln V is −2.85 eV and dE/dP is 43.2 meV per GPa.", "The gap stays direct, so the least direct gap has nearly the same slope."]}, "run_times": {"this_property": ["r²SCAN relaxation in a fixed cell, 7 runs (8 atoms, 256 k-points): from 11 s (1 step) to 20 s (3 steps) on 4 vCPUs (AMD EPYC), summing to 1.7 min.", "r²SCAN single point with band energies, 3 runs (8 atoms, 64 k-points, bands at 24 k-points): 7 to 8 s each on 4 vCPUs (AMD EPYC), summing to 22 s.", "Together these used 8.3 vCPU-minutes."]}}